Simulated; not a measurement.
{"material": "Pd(111) on HfO₂(210) (polar orthorhombic hafnia structure)", "family": "metal films on oxides and halides", "design": {"metal": "Pd(111)", "substrate": "o-HfO2(210)"}, "interface": "Pd(111) on HfO₂(210) (polar orthorhombic hafnia structure)", "metal_structure": "fcc", "model": "A clean film on a clean face, at 0 K. It is strained to a common cell with at least six of its atoms to a layer, and never to a smaller one or a multiple of that, even where the two lattices match, so it usually meets the face at many different sites. The work of adhesion is the work to part them, or twice the metal's surface energy if that is less. The contact angle follows from it by the Young–Dupré equation.", "method": "r²SCAN+rVV10 with PAW at 450 eV, in the DFT code. The learned potential PET-MAD searched for the face's reconstruction and the film's placing, and DFT relaxed the lowest that it found, with the ceramic's lower half held and the film's outer layers rigid. There is no dipole correction. Each material's crystal and surface energy, and an insulator's band edges, were calculated once beforehand, and aren't among this design's timed runs.", "check_against_measurements": {"summary": "The work of adhesion was compared with published wetting, mostly read at second hand (Harding 1970, Ogino 1973, Li 1992, Gladkikh 2015, and others). Nearly all is of liquid drops, whose works were divided by 0.78, the median ratio of the liquids' measured tensions to the calculated surface energies. On 46 pairs, changes were 0.73 J/m² off, against 0.84 for predicting none, but changes of substrate alone were no better than predicting none, and Fe, Co and Ni on silica came out about 1 J/m² too low. So the least change is supported only for a change of metal. A single contact angle, fitted to all pairs, does better, at 0.60. Pairs that reacted in the laboratory were left out, though some are allowed here, such as Ti on MgO. The angle was not scored, and the height and the barrier are unchecked. Three pairs that were found later, on Y₂O₃ and BaTiO₃, were missed by 0.4 to 0.6 J/m², and leave those figures nearly as they are. Only 16 of the listed crystals were compared, so the rest are unchecked, as are films of Sb, Bi and compounds.", "properties": {"work of adhesion": {"bar": "missed, with an error in a change of 0.73 J/m² where at most 0.45 was allowed, and 73% of signs right where 80% were needed", "least_change_taken_as_resolved": "0.8 J/m²"}}, "failed": {"a work of adhesion's change between two substrates": "an error in a change of 0.68 J/m², against a bar of 0.45 and 0.60 for predicting no change"}}, "known_limit": "The work to part is the strained film's, while the metal's surface energy is the unstrained one. The contact angle, the cap on the work of adhesion and any interface energy therefore mix the two, and may be biased where the strain changes the film's area by over 5%, as it does in this cell. The size of that bias wasn't calculated.", "work_of_adhesion_J_per_m2": 1.49, "work_to_part_J_per_m2": 1.49, "work_to_part_before_sides_relax_J_per_m2": 1.83, "work_to_part_by_PET_MAD_J_per_m2": 1.07, "contact_angle_degrees": 102, "metal_surface_energy_J_per_m2": 1.89, "ceramic_surface_energy_mean_of_both_faces_J_per_m2": 1.91, "first_layer_above_highest_ceramic_atom_angstrom": 1.91, "first_layer_to_nearest_ceramic_atom": {"Pd–O": {"least_angstrom": 2.01, "mean_angstrom": 2.73}, "Pd–Hf": {"least_angstrom": 2.74, "mean_angstrom": 3.09}}, "in_the_top_angstrom_of_a_cell_of_the_bare_face": "4 O and 2 Hf", "area_angstrom2": 57.1, "film_principal_strains": [0.0585, 0.0281], "angle_as_laid_between_film_shortest_in_plane_bond_and_face_shortest_repeat_degrees": 29.3, "k_mesh": [5, 2, 1], "electron_barrier_with_HSE06_edges_eV": 3.39, "ceramic_HSE06_gap_on_its_mesh_eV": 6.14, "barrier_range_over_the_middle_atoms_eV": 1.04, "barrier_definition": "The bulk's HSE06 conduction edge, lined up on the electrostatic potential at the slab's middle atoms, less the slab's r²SCAN+rVV10 Fermi level. The range is the span of those atoms' line-ups. That span is between single sites of a thin, relaxed slab, and isn't the mean's error. In 173 test designs the innermost atoms alone moved the mean by at most about 0.25 eV.", "bulk_HSE06_and_r2SCAN_edges_seconds_on_16_CPUs": 103, "crystals": ["HfO₂ is indexed in Pca21, with a = 5.230 Å, b = 5.018 Å, c = 5.045 Å, as DFT relaxed it. It started from the Materials Project's entry mp-685097, which PET-MAD relaxed first."], "structure_relaxed_by_PET_MAD": {"cell_angstrom": [[0.0, 5.045, 0.0], [-11.317, 0.0, 0.0], [0.0, 0.0, 28.227]], "elements": ["O", "Hf", "Hf", "O", "O", "O", "O", "O", "O", "Hf", "Hf", "O", "O", "Hf", "Hf", "O", "O", "O", "O", "O", "O", "Hf", "Hf", "O", "O", "Hf", "Hf", "O", "O", "O", "O", "O", "O", "Hf", "Hf", "O", "O", "Hf", "Hf", "O", "O", "O", "O", "O", "O", "Hf", "Hf", "O", "Pd", "Pd", "Pd", "Pd", "Pd", "Pd", "Pd", "Pd", "Pd", "Pd", "Pd", "Pd", "Pd", "Pd", "Pd", "Pd", "Pd", "Pd", "Pd", "Pd", "Pd", "Pd", "Pd", "Pd", "Pd", "Pd", "Pd", "Pd", "Pd", "Pd", "Pd", "Pd"], "positions_angstrom": [[-1.118, 0.884, 5.508], [-11.105, 2.067, 6.302], [-5.376, 0.134, 6.146], [-6.917, 1.157, 5.5], [-3.79, 1.349, 6.277], [-3.675, 3.916, 6.505], [-9.489, 0.938, 6.467], [-9.478, 3.449, 6.583], [-6.132, 3.438, 6.861], [-7.842, 2.287, 6.874], [-2.191, 0.112, 7.008], [-0.951, 3.43, 7.223], [-5.636, 0.897, 7.959], [-4.301, 2.605, 7.928], [-9.731, 4.888, 8.193], [-0.27, 0.979, 8.012], [-8.145, 1.214, 8.583], [-8.065, 3.75, 8.79], [-2.804, 1.268, 8.686], [-2.764, 3.77, 8.994], [-10.512, 3.242, 9.258], [-1.077, 2.526, 9.221], [-6.578, 0.004, 9.523], [-5.469, 3.215, 9.529], [-9.974, 0.703, 10.244], [-8.837, 2.466, 10.296], [-2.969, 0.04, 10.571], [-4.855, 0.757, 10.543], [-1.302, 1.27, 10.831], [-1.228, 3.803, 11.108], [-7.308, 1.222, 11.044], [-7.228, 3.736, 11.248], [-3.749, 3.513, 11.798], [-5.577, 2.443, 11.602], [-11.023, 0.009, 11.882], [-9.801, 3.312, 11.874], [-3.091, 0.898, 12.593], [-1.862, 2.586, 12.701], [-7.458, 4.897, 12.89], [-9.263, 0.818, 12.944], [-5.857, 1.042, 13.196], [-5.834, 3.57, 13.368], [-0.406, 1.323, 13.269], [-0.296, 3.81, 13.609], [-8.372, 3.57, 14.164], [-10.056, 2.516, 13.782], [-4.277, 4.748, 13.687], [-2.949, 3.304, 14.242], [-2.784, 3.668, 16.215], [-1.344, 1.173, 16.128], [-5.612, 3.658, 16.14], [-4.199, 1.112, 16.141], [-8.415, 3.702, 16.183], [-7.014, 1.149, 16.146], [-11.304, 3.718, 16.07], [-9.853, 1.156, 16.208], [-2.779, 0.265, 18.32], [-1.361, 2.791, 18.335], [-5.61, 0.266, 18.328], [-4.214, 2.794, 18.352], [-8.43, 0.275, 18.342], [-7.044, 2.79, 18.347], [-11.285, 0.279, 18.337], [-9.88, 2.836, 18.317], [-2.79, 1.933, 20.48], [-1.375, -0.589, 20.48], [-5.619, 1.933, 20.48], [-4.204, -0.589, 20.48], [-8.448, 1.933, 20.48], [-7.034, -0.589, 20.48], [-11.278, 1.933, 20.48], [-9.863, -0.589, 20.48], [-2.79, 3.615, 22.727], [-1.375, 1.092, 22.727], [-5.619, 3.615, 22.727], [-4.204, 1.092, 22.727], [-8.448, 3.615, 22.727], [-7.034, 1.092, 22.727], [-11.278, 3.615, 22.727], [-9.863, 1.092, 22.727]]}, "structure_relaxed_by_DFT": {"cell_angstrom": [[0.0, 5.045, 0.0], [-11.317, 0.0, 0.0], [0.0, 0.0, 28.227]], "elements": ["O", "Hf", "Hf", "O", "O", "O", "O", "O", "O", "Hf", "Hf", "O", "O", "Hf", "Hf", "O", "O", "O", "O", "O", "O", "Hf", "Hf", "O", "O", "Hf", "Hf", "O", "O", "O", "O", "O", "O", "Hf", "Hf", "O", "O", "Hf", "Hf", "O", "O", "O", "O", "O", "O", "Hf", "Hf", "O", "Pd", "Pd", "Pd", "Pd", "Pd", "Pd", "Pd", "Pd", "Pd", "Pd", "Pd", "Pd", "Pd", "Pd", "Pd", "Pd", "Pd", "Pd", "Pd", "Pd", "Pd", "Pd", "Pd", "Pd", "Pd", "Pd", "Pd", "Pd", "Pd", "Pd", "Pd", "Pd"], "positions_angstrom": [[-1.118, 0.884, 5.508], [-11.105, 2.067, 6.302], [-5.376, 0.134, 6.146], [-6.917, 1.157, 5.5], [-3.79, 1.349, 6.277], [-3.675, 3.916, 6.505], [-9.489, 0.938, 6.467], [-9.478, 3.449, 6.583], [-6.132, 3.438, 6.861], [-7.842, 2.287, 6.874], [-2.191, 0.112, 7.008], [-0.951, 3.43, 7.223], [-5.636, 0.897, 7.959], [-4.301, 2.605, 7.928], [-9.731, 4.888, 8.193], [-0.27, 0.979, 8.012], [-8.145, 1.214, 8.583], [-8.065, 3.75, 8.79], [-2.804, 1.268, 8.686], [-2.764, 3.77, 8.994], [-10.512, 3.242, 9.258], [-1.077, 2.526, 9.221], [-6.578, 0.004, 9.523], [-5.469, 3.215, 9.529], [-9.964, 0.693, 10.237], [-8.831, 2.468, 10.291], [-2.963, 0.041, 10.568], [-4.855, 0.746, 10.545], [-1.29, 1.268, 10.822], [-1.214, 3.804, 11.1], [-7.305, 1.227, 11.04], [-7.232, 3.742, 11.24], [-3.73, 3.496, 11.763], [-5.565, 2.456, 11.592], [-11.006, 0.001, 11.874], [-9.816, 3.289, 11.858], [-3.079, 0.894, 12.574], [-1.851, 2.583, 12.681], [-7.441, 4.907, 12.879], [-9.258, 0.804, 12.921], [-5.839, 1.06, 13.179], [-5.811, 3.59, 13.346], [-0.402, 1.312, 13.251], [-0.275, 3.799, 13.62], [-8.353, 3.556, 14.101], [-10.041, 2.49, 13.781], [-4.264, 4.773, 13.69], [-2.935, 3.314, 14.196], [-2.802, 3.682, 16.169], [-1.349, 1.202, 16.103], [-5.62, 3.67, 16.089], [-4.203, 1.114, 16.099], [-8.413, 3.73, 16.12], [-7.02, 1.172, 16.098], [-11.333, 3.765, 15.99], [-9.854, 1.195, 16.184], [-2.775, 0.258, 18.273], [-1.359, 2.802, 18.281], [-5.617, 0.257, 18.276], [-4.217, 2.791, 18.298], [-8.424, 0.266, 18.289], [-7.048, 2.795, 18.292], [-11.284, 0.264, 18.287], [-9.885, 2.858, 18.262], [-2.789, 1.909, 20.408], [-1.374, -0.613, 20.408], [-5.618, 1.909, 20.408], [-4.204, -0.613, 20.408], [-8.447, 1.909, 20.408], [-7.033, -0.613, 20.408], [-11.277, 1.909, 20.408], [-9.862, -0.613, 20.408], [-2.789, 3.591, 22.655], [-1.374, 1.068, 22.655], [-5.618, 3.591, 22.655], [-4.203, 1.068, 22.655], [-8.447, 3.591, 22.655], [-7.033, 1.068, 22.655], [-11.277, 3.591, 22.655], [-9.862, 1.068, 22.655]]}, "run_times": ["search of a film's placings with PET-MAD (80 atoms): 58 s on 16 vCPUs (AMD EPYC).", "r²SCAN+rVV10 relaxation of a slab, 5 runs (32 to 80 atoms): 42 to 313 s each on 16 vCPUs (AMD EPYC, Intel Xeon).", "r²SCAN+rVV10 levels of a slab (80 atoms): 143 s on 16 vCPUs (Intel Xeon)."]}